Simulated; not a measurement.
{"formula": "Na2MgSiO4", "space_group": "Pc", "property": "lattice thermal conductivity", "of": {"temperature_K": 300}, "method": {"name": "the phonons' Boltzmann equation with three-phonon, four-phonon and isotope scattering, and wave-like tunnelling between branches, on forces from r²SCAN", "program": "The DFT code, phono3py 4.13 and FourPhonon 1.3, with our own scripts for the force constants", "known_error": "In our test of r²SCAN near 300 K on 44 crystals that are bonded in three dimensions, it lay typically 13% above single crystals' measured values and 50% above polycrystals', and one in ten was off by a factor of 2."}, "notes": ["The conductivity is a mean over directions, for the perfect lattice as it is at 0 K, whether or not that survives to this temperature.", "The force constants were fitted to the forces in 142 randomly displaced supercells, with Born charges found by perturbation theory with r²SCAN.", "The strongest bonds set the cubic forces' share, which says little of a loosely held atom.", "The carriers' medians are weighted by the heat that each mode carries, and that of the free path needn't be the product of the other two. These medians follow whichever modes still carry the heat, so more scattering can raise them.", "Branches are counted from the lowest at each wavevector.", "The phonons' mesh has 405 wavevectors, and a listed mode's share of the heat is that of all its equivalent wavevectors together. The modes nearest Γ also stand for the longer waves that the mesh misses, so their shares, and those of the lowest frequencies, depend on the mesh.", "Tunnelling between branches is in the conductivity, and is left out of the shares of the heat and of the medians.", "An element's sites are numbered in the order in which the structure lists them.", "Wavevectors q are in the reciprocal axes of the conventional cell.", "The remaining notes are on the crystal's structure and ground state.", "The gap in r²SCAN is typically 20 to 30% too narrow, by our tests."], "values": {"conductivity_W_per_m_K": 6.0, "conductivity_by_axis_W_per_m_K": {"a": 5.7, "b": 5.0, "c": 6.7}, "principal_conductivities_W_per_m_K": [5.0, 5.7, 7.3], "isotopically_pure_conductivity_W_per_m_K": 6.0, "conductivity_in_100_nm_grains_W_per_m_K": 4.0, "conductivity_by_axis_within_one_100_nm_grain_W_per_m_K": {"a": 3.9, "b": 3.3, "c": 4.5}, "frequency_below_which_heat_is_carried_in_100_nm_grains_cm-1": {"50%": 79, "90%": 198}, "percent_of_heat_by_the_lowest_three_branches_in_100_nm_grains": 68, "lattice_thermal_diffusivity_mm2_per_s": 2.5, "isochoric_heat_capacity_MJ_per_m3_K": 2.38, "heat_carriers": {"median_free_path_nm": 47, "median_speed_km_per_s": 3.7, "median_lifetime_ps": 11, "percent_of_heat_capacity_that_carries_half_the_heat": 0.58}, "frequency_below_which_heat_is_carried_cm-1": {"50%": 65, "90%": 168}, "percent_of_heat_by_frequency_cm-1": {"0 to 50": 34, "50 to 75": 25, "75 to 100": 15, "100 to 125": 7, "125 to 150": 5, "150 to 175": 3, "175 to 200": 3, "200 to 225": 1, "225 to 250": 1, "over 250": 4}, "percent_of_heat_by_branch": {"1": 30, "2": 30, "3": 20, "4": 3, "5": 3, "6": 2, "7 to 48": 13}, "modes_that_carry_the_most_heat": [{"branch": 2, "at": "q = (0, 1/9, 0)", "equivalent_wavevectors": 2, "frequency_cm-1": 29, "speed_km_per_s": 4.2, "lifetime_ps": 66, "percent_of_heat": 3.3}, {"branch": 1, "at": "q = (1/9, 1/9, −1/5)", "equivalent_wavevectors": 4, "frequency_cm-1": 37, "speed_km_per_s": 4.1, "lifetime_ps": 31, "percent_of_heat": 3.0}, {"branch": 1, "at": "q = (1/9, 1/9, 0)", "equivalent_wavevectors": 4, "frequency_cm-1": 37, "speed_km_per_s": 4.0, "lifetime_ps": 28, "percent_of_heat": 2.6}, {"branch": 2, "at": "q = (0, 0, 1/5)", "equivalent_wavevectors": 2, "frequency_cm-1": 43, "speed_km_per_s": 4.5, "lifetime_ps": 35, "percent_of_heat": 2.6}, {"branch": 3, "at": "q = (1/9, 1/9, −1/5)", "equivalent_wavevectors": 4, "frequency_cm-1": 72, "speed_km_per_s": 6.7, "lifetime_ps": 9.9, "percent_of_heat": 2.5}, {"branch": 1, "at": "q = (0, 0, 1/5)", "equivalent_wavevectors": 2, "frequency_cm-1": 41, "speed_km_per_s": 4.3, "lifetime_ps": 36, "percent_of_heat": 2.4}, {"branch": 3, "at": "q = (1/9, 0, 0)", "equivalent_wavevectors": 2, "frequency_cm-1": 65, "speed_km_per_s": 7.3, "lifetime_ps": 12, "percent_of_heat": 2.4}, {"branch": 1, "at": "q = (1/9, 0, −1/5)", "equivalent_wavevectors": 2, "frequency_cm-1": 30, "speed_km_per_s": 3.7, "lifetime_ps": 51, "percent_of_heat": 2.4}], "heat_capacity_weighted_anharmonic_linewidth_percent_of_frequency": 2.2, "cubic_forces_at_classical_thermal_displacements_percent_of_harmonic": 16, "four_phonon_percent_of_heat_carrying_phonons_scattering": 10, "tunnelling_percent_of_conductivity": 8}, "structure": {"cell": {"a": 5.246, "b": 5.491, "c": 8.725, "beta": 126.8}, "sites": [["Na", "2a", 0, 0.1702, 0], ["Na", "2a", 0.2516, 0.3161, 0.7553], ["Mg", "2a", 0.735, 0.3147, 0.2494], ["Si", "2a", 0.483, 0.1864, 0.502], ["O", "2a", 0.1458, 0.2122, 0.4729], ["O", "2a", 0.4328, 0.2893, 0.3095], ["O", "2a", 0.5873, 0.1016, 0.0321], ["O", "2a", 0.7544, 0.3436, 0.6928]], "relaxed_in": "r²SCAN", "starting_structure": "a measured one from the Crystallography Open Database"}, "ground_state": {"method": "r²SCAN", "program": "dft", "energy_above_hull_meV_per_atom": 0, "magnetic_order": "none"}, "notes_on_the_results": {"notes": ["The direction of the lowest principal value lies along b.", "The conductivity would be 11% higher without four-phonon scattering, and unchanged in the relaxation-time approximation.", "Our own correction for the longest sound waves, which phono3py's mesh samples poorly, gives 17% of the conductivity.", "The grains' walls are taken to scatter every phonon. The conductivity in grains includes 0.51 W/(m K) of tunnelling, which was calculated again with the walls' scattering added to the modes' widths. The values by axis within one grain include tunnelling.", "Tunnelling isn't calculated again for the mean values without four-phonon scattering and with one isotope of each element, but is held at 0.50 W/(m K).", "By the fitted force constants, the lowest optical mode at Γ is 117 cm⁻¹, with 51% of its kinetic energy on O (23% on O2 and 14% on O4) and 31% on Na (19% on Na1 and 13% on Na2); and the lowest mode of the waves that double the cell, at q = (1/2, 0, 0), is 64 cm⁻¹, with 48% of its kinetic energy on O (18% on O3 and 14% on O2) and 42% on Na (24% on Na1 and 18% on Na2). A mode can be low because its atoms are heavy, so these shares needn't show which atom is held most loosely.", "A separate calculation of its harmonic spectrum, by frozen waves, found no imaginary mode at its own wavevectors."]}, "run_times": {"this_property": ["Drawing of randomly displaced supercells: 2 s on 4 vCPUs (Intel Xeon).", "r²SCAN single point, 88 runs: from 6 s (80 atoms, 4 k-points) to 14 s (80 atoms, 6 k-points) on 16 vCPUs (AMD EPYC), summing to 14 min.", "r²SCAN single point, 58 runs: from 10 s (48 atoms, 4 k-points) to 20 s (48 atoms, 9 k-points) on 4 vCPUs (AMD EPYC), summing to 15 min.", "r²SCAN DFPT permittivity and Born charges with their ground state (16 atoms, 54 k-points, further k-points of its own for the field's response): 17 s on 16 vCPUs (AMD EPYC).", "phono3py and FourPhonon, phonon Boltzmann transport with three-phonon scattering and randomly sampled four-phonon processes, after a fit of force constants to given forces (16 atoms, 405 three-phonon q-points): 6.5 min on 16 vCPUs (Intel Xeon).", "Together these used 6.4 vCPU-hours."]}}